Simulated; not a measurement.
{"formula": "RbCuZrTeSe2", "space_group": "Cmcm", "property": "relaxed structure and formation energy", "method": {"name": "r²SCAN+rVV10", "program": "dft"}, "notes": ["A learned potential took the relaxation's first steps, and DFT finished it. No distortion of lower symmetry was looked for, except any that an order of spins or orbitals brings, so the crystal may be unstable against one.", "The values with spin–orbit coupling rest on a further run, with no atom moved. All the others leave it out. The states at the Fermi level that it has with the coupling are averaged over about 0.1 eV.", "The hull is built from a list of measured and predicted phases of these elements, in the same method. Most of those were relaxed by a learned potential and then loosely by DFT, which in a few left the potential's cell as it was.", "In our tests the cohesive energies of 22 transition metals missed by 0.4 eV per atom on average, and a compound carries its elements' errors in proportion.", "Our list of phases has no other structure of this formula, so none was compared.", "r²SCAN+rVV10 puts Cu's and Ag's filled d levels too high, so such a compound's gap is typically 0.6 to 1.1 eV too narrow, and can close."], "caution": "Some of these results are doubtful; see the notes after them.", "structure": {"cell": {"a": 3.953, "b": 15.818, "c": 10.577}, "sites": [["Rb", "4c", 0, 0.2334, 0.25], ["Cu", "4c", 0, 0.5272, 0.25], ["Zr", "4a", 0, 0, 0], ["Te", "4c", 0, 0.9216, 0.25], ["Se", "8f", 0, 0.3889, 0.5602]], "relaxed_in": "r²SCAN+rVV10", "before_relaxation": {"source": "a calculated one from the Open Quantum Materials Database", "space_group": "Cmcm", "cell": {"a": 3.972, "b": 16.297, "c": 10.653}, "sites": [["Rb", "4c", 0, 0.2324, 0.25], ["Cu", "4c", 0, 0.5261, 0.25], ["Zr", "4a", 0, 0, 0], ["Te", "4c", 0, 0.9218, 0.25], ["Se", "8f", 0, 0.3913, 0.5604]]}}, "values": {"formation_energy_eV_per_atom": -1.185, "energy_above_hull_meV_per_atom": 18, "cohesive_energy_eV_per_atom": 4.33, "band_gap_eV": 0.06, "gap_is_direct": true, "least_direct_gap_eV": 0.06, "density_g_per_cm3": 5.28, "volume_Å3_per_atom": 27.56, "magnetic_order": "none", "formation_energy_with_spin_orbit_eV_per_atom": -1.181, "band_gap_with_spin_orbit_eV": 0.0, "states_at_fermi_level_with_spin_orbit_per_eV_per_atom": 0.04, "dimensions_of_bonding": 3, "is_polar": false, "nearest_neighbours_Å": {"Cu–Se": 2.41, "Cu–Te": 2.59, "Zr–Se": 2.72, "Rb–Se": 3.42}, "neighbours": {"Rb": "6 Se (4 at 3.42 and 2 at 4.10 Å), 2 Te at 3.57 Å, 2 Cu at 3.81 Å and 2 Rb at 3.95 Å", "Cu": "2 Se at 2.41 Å, 2 Te at 2.59 Å and 4 Zr at 3.33 Å [CuSe₂Te₂ tetrahedron, angles 100 to 113°]", "Zr": "4 Se at 2.72 Å, 2 Te at 2.92 Å and 4 Cu at 3.33 Å [ZrSe₄Te₂ octahedron, angles 86 to 94°]", "Te": "2 Cu at 2.59 Å (100° apart), 2 Zr at 2.92 Å and 2 Rb at 3.57 Å", "Se": "1 Cu at 2.41 Å, 2 Zr at 2.72 Å and 3 Rb (2 at 3.42 and 1 at 4.10 Å)"}, "shortest_distances_of_other_pairs_Å": {"Cu–Cu": 3.95, "Zr–Zr": 3.95}, "lowest_mixture_of_other_formulas": [{"formula": "RbCuZrSe3", "space_group": "Cmcm", "share_of_atoms": 0.667, "formation_energy_eV_per_atom": -1.33, "structure_is_from": "Alexandria"}, {"formula": "RbCuZrTe3", "space_group": "P2_1/m", "share_of_atoms": 0.333, "formation_energy_eV_per_atom": -0.949, "structure_is_from": "Alexandria"}], "energy_above_that_mixture_meV_per_atom": 18}, "notes_on_the_results": {"notes": ["With a gap as narrow as this crystal's, r²SCAN+rVV10 can put the wrong valley lowest, as it does in Ge.", "Through its 2 Te and 2 Se, Cu shares edges with 4 Zr, and corners with 2 Cu (Cu–Te–Cu 100°). Through its 2 Te and 4 Se, Zr shares edges with 4 Cu and 2 Zr, and corners with 2 Zr (Zr–Te–Zr 130°). That count leaves out Rb.", "The formation energy is relative to bcc Rb, fcc Cu, ω-Zr (lower in r²SCAN+rVV10 than its usual form), trigonal Te and trigonal Se.", "No lower state came from starting with parallel spins.", "The band gap is direct, at Γ.", "With spin–orbit coupling it has no gap, as the valence and conduction bands touch."], "on_the_method": {"known_error": "On compounds with a large volume per atom in our tests, it missed measured formation enthalpies by 0.06 eV per atom and volumes by 1.7% on average. Its competing phases and elements may have used any of our builds. Put on one zero, their energies agreed within 0.13 meV per atom in nine of ten, but about one magnetic run in fifty ended in another state."}}, "run_times": {"relaxation_and_ground_state": ["The learned potential PET-MAD, first guess at the structure, which DFT may not use (12 atoms): 10 s on 4 vCPUs (Intel Xeon).", "r²SCAN+rVV10 single point, 3 runs (12 atoms): from 16 s (120 k-points, light settings) to 38 s (48 k-points, spin-polarised) on 4 vCPUs (Intel Xeon), summing to 81 s.", "r²SCAN+rVV10 single point, 3 runs (12 atoms): from 12 s (120 k-points, spin-polarised, light settings) to 27 s (375 k-points) on 16 vCPUs (Intel Xeon), summing to 53 s.", "r²SCAN+rVV10 relaxation (12 atoms, 120 k-points, 6 steps): 22 s on 16 vCPUs (Intel Xeon).", "r²SCAN+rVV10 single point with band energies (12 atoms, 144 k-points, bands at 160 k-points): 37 s on 16 vCPUs (Intel Xeon).", "r²SCAN+rVV10 single point with band energies (12 atoms, 144 k-points, bands at 4 k-points): 32 s on 4 vCPUs (Intel Xeon).", "r²SCAN+rVV10+SOC single point with band energies (12 atoms, 120 k-points, bands at 10 k-points): 32 s on 16 vCPUs (Intel Xeon).", "r²SCAN+rVV10+SOC single point with density of states (12 atoms, 81 k-points, 648-point k-mesh for the density of states): 7.5 min on 16 vCPUs (Intel Xeon).", "Together these used 2.8 vCPU-hours."]}}